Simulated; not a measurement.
{"formula": "ScTaSn", "space_group": "P4/nmm", "property": "orbital make-up of the electronic states", "method": {"name": "r²SCAN, with Löwdin's projections of the states", "program": "our DFT code", "known_error": "In our tests on 61 crystals, our DFT code and VASP agreed within 0.05 eV on a centre and 1 point on a share nine times in ten, but another choice of orbitals often changes a share by 10 to 60% of itself, and typically moves a centre by 0.1 eV, or by 0.3 for an early metal's d and 0.7 for a metal's p."}, "notes": ["Our DFT code projects the states on free atoms' orbitals, made orthogonal by Löwdin's method, and our own script averages over energy, so counts and shares are approximate.", "A shell's centre is the mean energy of the middle 80% of its filled states, over all its element's atoms, and its marks are the means around their 10% and 90% points. Its count includes its share of the bonds, so a formally empty shell has one too.", "Energies are from the Fermi level, and states are counted down to −17 eV. A shell may have gaps between its marks, so its centre is a mean and needn't be a level. Weight in a distant band can pull a mark far out, and the centre too.", "Densities of states are of both spins, and are converged to about 5%, except beside narrow peaks and in dips. Those at the Fermi level are averaged over about 0.1 eV, so beside a steep edge they take in its tail.", "The rest of the states lies in shells that aren't named, such as most elements' outer s, or in no orbital, as between the atoms. Most metals' empty p shells aren't projected on, so their neighbours' counts and shares take in part of that weight.", "The d shell of Sc is wide enough to take in part of the neighbours' states, so its weight in the filled states and at the Fermi level can be too high.", "These states are calculated without spin–orbit coupling, which would split Sn 5p and Ta 5d."], "caution": "The crystal's structure or ground state is in some doubt; see the notes after the results.", "values": {"filled_shells": {"Sc 3d": {"electrons_per_atom": 1.8, "centre_eV": -1.73, "lower_mark_eV": -5.1, "upper_mark_eV": -0.2}, "Ta 5d": {"electrons_per_atom": 4.1, "centre_eV": -2.03, "lower_mark_eV": -4.7, "upper_mark_eV": -0.7}, "Sn 5s": {"electrons_per_atom": 1.4, "centre_eV": -8.12, "lower_mark_eV": -9.1, "upper_mark_eV": -5.0}, "Sn 5p": {"electrons_per_atom": 3.2, "centre_eV": -2.85, "lower_mark_eV": -4.8, "upper_mark_eV": -1.2}}, "states_at_the_fermi_level_per_eV_per_atom": 0.63, "mean_states_per_eV_per_atom_in_ranges_from_the_fermi_level": {"−1.5 to 0 eV": 0.69, "−0.3 to 0 eV": 0.59, "0 to 0.3 eV": 0.77, "0 to 1.5 eV": 0.75}, "shares_at_the_fermi_level_percent": {"Sc 3d": 53, "Ta 5d": 36, "Sn 5p": 5, "the rest": 7}, "states_at_the_fermi_level_per_eV_per_atom_of_its_element": {"Sc 3d": 1.0, "Ta 5d": 0.67, "Sn 5s": 0.006, "Sn 5p": 0.09}}, "structure": {"origin_choice": 2, "cell": {"a": 4.094, "c": 7.704}, "sites": [["Sc", "2c", 0.25, 0.25, 0.3384], ["Ta", "2a", 0.75, 0.25, 0], ["Sn", "2c", 0.25, 0.25, 0.7281]], "relaxed_in": "r²SCAN", "starting_structure": "a calculated one from the Alexandria database"}, "ground_state": {"method": "r²SCAN", "program": "our DFT code", "energy_above_hull_meV_per_atom": 55, "magnetic_order": "ferromagnetic", "kind_of_order_is_decided_in_this_method": false}, "notes_on_the_results": {"notes": ["Within 1.5 eV of the Fermi level the density of states, per eV and atom and averaged over about 0.1 eV, is highest (1.57) at the lower end of that range. Within 1.5 eV of the Fermi level it is lowest (0.33) at −0.60 eV.", "The remaining notes are on the crystal's structure and ground state.", "The magnetic order is undecided, since the lowest states are too close to rank with confidence. DFT often gives a metal weak moments that the real one lacks, so this one's may not be real."]}, "run_times": {"this_property": ["Our DFT code, r²SCAN single point with density of states (6 atoms, 405 k-points, 2,304-point k-mesh for the density of states, spin-polarised): 25 s on 16 vCPUs (Intel Xeon)."]}}